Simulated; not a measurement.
{"formula": "LiCa7Ge3H3", "space_group": "Pnma", "property": "doping limits", "method": {"name": "r²SCAN supercells of the charged native defects, at one k-point, corrected for their size, and set against HSE06's band edges", "program": "VASP 6.6.1, with our DFT code for the band edges and the permittivity, and pydefect 0.10.1 for the correction", "known_error": "Where two crystals' limits differed by 0.75 eV or more, the one with the lower value had reached the higher measured carrier density in 26 of 26 p-type pairs, mostly against three oxides, and 36 of 47 n-type ones, and in wide gaps the limits can be too hopeful by 0.7 eV or more."}, "notes": ["The limits are from vacancies of Li, Ca, Ge and H; interstitial Li, Ca, Ge and H; the antisites H on Ge, Ge on Li, Ge on Ca, Li on H, Li on Ge, Ca on H, Ca on Ge, Ca on Li, H on Ca, Ge on H and Li on Ca. Of the sites of Ca, only three were calculated. Net charges are in brackets, with any spin. With its electrons paired, each is taken at its usual charges, or, if it has none, at growing charges of both signs, up to one that is too great for it, and beyond 4 only as far as its ions' full charges lead. Unpaired electrons are tried where one of those states has a level for them. A listed state needn't be the defect's stable one anywhere in the gap, and at a high charge may include carriers that the host traps beside it. The supercell has 112 atoms, and its images lie 13.1 Å apart. There, at one mean-value k-point, away from Γ, VASP relaxed 226 defect structures with PBEsol, and then, with r²SCAN, each defect's best at each charge that it held. A relaxation stops, often at its first step in the second functional, once it is predicted to gain under 4 meV more in the first or 8 meV in the second, and that gain is counted. One that runs out of steps may have up to 50 meV left. The size correction (after Kumagai and Oba) uses a static permittivity of 21 to 31 by axis.", "A limit is the Fermi level at which the first of these native defects costs nothing, and says nothing of whether a dopant dissolves or is shallow."], "values": {"host_band_gap_eV": 1.24, "p_type_limit_above_valence_band_eV": -0.05, "n_type_limit_below_conduction_band_eV": 0.04, "growth_for_these_limits": "the best for each doping"}, "structure": {"cell": {"a": 9.822, "b": 13.714, "c": 8.727}, "sites": [["Li", "4c", 0.135, 0.25, 0.2443], ["Ca", "4c", 0.3838, 0.25, 0.8047], ["Ca", "8d", 0.0892, 0.1101, 0.945], ["Ca", "8d", 0.1135, 0.6105, 0.6698], ["Ca", "8d", 0.1847, 0.119, 0.5457], ["Ge", "4c", 0.3929, 0.25, 0.4235], ["Ge", "8d", 0.1317, 0.5251, 0.2875], ["H", "4c", 0.0234, 0.25, 0.4597], ["H", "4c", 0.1334, 0.25, 0.748], ["H", "4c", 0.2479, 0.25, 0.0408]], "relaxed_in": "r²SCAN", "starting_structure": "a calculated one from the Materials Project"}, "ground_state": {"method": "r²SCAN", "program": "our DFT code", "energy_above_hull_meV_per_atom": 0, "magnetic_order": "none"}, "notes_on_the_results": {"notes": ["Aligned by the mean electrostatic potential, HSE06's valence-band top lies 0.16 eV below r²SCAN's, and its conduction-band bottom 0.10 eV above r²SCAN's, whose gap is 0.99 eV with the supercell's settings. The chemical potentials are bounded by the crystal's competing phases, calculated in our DFT code with r²SCAN at 0 K, and by H₂ at 1000 K and 1 bar, with free energies from CODATA and the NIST-JANAF tables. Any lower form of its own formula is ignored.", "p-type limit: −0.05 eV, counted from the valence-band top into the gap, and so inside the band. Only with the Fermi level there would the H vacancy (+) cost nothing. By HSE06's edges that is too near the edge to tell whether p-type doping is hindered. This is in the growth that favours p-type doping most, with chemical potentials, counted from the elements at 0 K, of −0.27 eV for Li, −0.64 eV for Ca, −0.90 eV for Ge and −0.71 eV for H, in equilibrium with H₂ gas at 1000 K and 1 bar, solid Ca₂Ge from the Materials Project and solid Li₂CaGe from OQMD.", "In that growth, with the Fermi level at the valence-band top, the formation energies, in the order in which the donors would pin it, are 0.05 eV for the H vacancy (+), 0.22 eV for H on Ge (3+), 0.30 eV for the Ge vacancy (3+, spin 1/2), 0.17 eV for interstitial H (+), 0.19 eV for Ca on Li (+), 0.39 eV for the Ge vacancy (2+), 0.47 eV for H on Ge (2+, spin 1/2), 1.27 eV for Li on Ge (3+), 1.79 eV for interstitial Ge (4+), 0.97 eV for Li on H (2+), 0.52 eV for interstitial Li (+), 1.10 eV for interstitial Ge (2+), 2.22 eV for Ca on Ge (4+), 1.11 eV for Ge on Ca (2+), 1.38 eV for Li on Ge (2+, spin 1/2), 2.36 eV for Ca on H (3+), 2.66 eV for Ca on Ge (3+, spin 1/2), 1.81 eV for interstitial Ca (2+), 1.84 eV for Ge on Li (2+, spin 1/2), 0.99 eV for Ge on Ca (+, spin 1/2), 2.34 eV for Ca on H (2+, spin 1/2), 1.20 eV for interstitial Ge (+, spin 1/2), 1.27 eV for Li on H (+, spin 1/2), 3.39 eV for Ca on Ge (2+, spin 1), 1.77 eV for Li on Ge (+, spin 1), 1.92 eV for Ge on Li (+), 3.19 eV for Ca on H (+) and 3.95 eV for Ca on Ge (+, spin 3/2). Where a defect costs more at a greater charge, by these energies it never takes that charge with the Fermi level in the gap. Around the H vacancy (+), its nearest Li (at first 2.09 Å away) moves about 0.15 Å outwards, and its nearest Ca (at first 2.46 Å away) moves about 0.1 Å outwards.", "n-type limit: 0.04 eV, counted from the conduction-band bottom into the gap. With the Fermi level there, Li on Ca (−) costs nothing. By HSE06's edges that is too near the edge to tell whether n-type doping is hindered. This is in the growth that favours n-type doping most, with chemical potentials, counted from the elements at 0 K, of −0.01 eV for Li, 0.00 eV for Ca, −2.17 eV for Ge and −1.01 eV for H, in equilibrium with elemental Ca, solid Ca₂Ge from the Materials Project and solid CaH₂ from the Materials Project.", "In that growth, with the Fermi level at the conduction-band bottom, the formation energies, in the order in which the acceptors would pin it, are −0.04 eV for Li on Ca (−), 0.05 eV for the Li vacancy (−), 0.14 eV for the H vacancy (−), 0.20 eV for interstitial H (−), 0.45 eV for the Ca vacancy (2−), 2.10 eV for Ge on Ca (4−), 2.29 eV for Ge on Ca (3−, spin 1/2), 1.76 eV for interstitial Ge (2−), 0.95 eV for Li on Ge (−), 3.01 eV for Ge on Li (3−), 3.35 eV for Ge on H (3−), 1.46 eV for the Ca vacancy (−, spin 1/2), 2.93 eV for Ge on Ca (2−), 3.11 eV for Ge on Li (2−, spin 1/2), 3.43 eV for Ca on Ge (2−), 1.87 eV for H on Ca (−), 2.13 eV for interstitial Ge (−, spin 1/2), 2.66 eV for Ca on Ge (−, spin 3/2), 3.02 eV for Ge on Li (−) and 3.07 eV for Ge on Ca (−, spin 1/2). Where a defect costs more at a greater charge, by these energies it never takes that charge with the Fermi level in the gap. Li on Ca (−) has 3 Ge at 2.65 to 2.87 Å, 2 H at 3.14 to 3.16 Å and 1 Li at 3.15 Å, where Ca had 2 H at 2.51 to 2.57 Å, 3 Ge at 2.92 to 3.06 Å and 1 Li at 3.22 Å, and lies 0.6 Å off the site.", "The Ge vacancy (4+), interstitial Ge (3+), Ge on Li (3+), Ge on Ca (4+), Ge on Ca (3+), Li on H (4+), Li on H (3+), Li on Ge (5+), Li on Ge (4+), Ca on Ge (6+) and Ca on Ge (5+) are left out, since each doesn't hold that charge here, and takes electrons from the valence band or from distant atoms. The Ge vacancy (4−), the Ge vacancy (2−), the Ge vacancy (3−), the Ge vacancy (−), interstitial Ge (4−), interstitial Ge (3−), Ge on H (2−), Ge on Li (5−), Ge on Li (4−), Ge on Ca (6−), Ge on Ca (5−), Li on H (2−), Li on H (−), Li on Ge (3−), Li on Ge (2−), Ca on H (−), Ca on Ge (4−) and Ca on Ge (3−) are left out, since each doesn't hold that charge here, and gives electrons to the conduction band or to distant atoms. Whether a defect holds a charge was tested only in PBEsol or r²SCAN, so a state that is left out might be held with the Fermi level between r²SCAN's band edge and HSE06's. Both limits lie beyond r²SCAN's own band edges, so such a state could pin the Fermi level sooner. A hole or an electron in a wide orbital that is made of a band's own states is taken to move with that band's edge from r²SCAN to HSE06. The formation energies above include that change, which is 0.31 eV for interstitial Ge (4+), 0.31 eV for Ge on Ca (2+), 0.16 eV for the Ca vacancy (−, spin 1/2), 0.19 eV for Ge on Ca (2−), 0.10 eV for Ge on Ca (−, spin 1/2) and 0.19 eV for Ca on Ge (2−).", "The remaining notes are on the crystal's structure and ground state.", "At its size, the gap in r²SCAN is typically 20 to 40% too narrow, by our tests, and can be under half the real one."]}, "run_times": {"this_property": ["Our DFT code, r²SCAN single point (56 atoms, 8 k-points): 48 s on 4 vCPUs (Intel Xeon).", "Our DFT code, HSE06 single point with band energies (56 atoms, 4 k-points, bands at 1 k-point): 3.8 min on 32 vCPUs (Intel Xeon).", "Our DFT code, r²SCAN single point with band energies (56 atoms, 24 k-points, bands at 4 k-points): 18 s on 16 vCPUs (AMD EPYC).", "Our DFT code, r²SCAN DFPT Γ-point phonons, permittivity and Born charges with their ground state (56 atoms, 24 k-points, further k-points of its own for the field's response): 9.5 min on 16 vCPUs (AMD EPYC).", "pydefect, finite-size charge corrections, 278 runs: 2 to 4 s each on 4 vCPUs, summing to 9.8 min.", "Its runs, timed or not, include those on the perfect crystal, and any on an element, but not those behind its hull of competing phases."]}}